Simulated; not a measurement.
{"formula": "Rb3AgNi2F9", "space_group": "C2/m", "property": "orbital make-up of the electronic states", "method": {"name": "r²SCAN+U (U = 2.4 eV on Ni), with Löwdin's projections of the states", "program": "our DFT code", "known_error": "In our tests on eleven compounds of Cr to Ni, VASP's U, which acts on other orbitals than our DFT code's, gave the d states 1 to 9 points more of the valence edge, in one made the lowest empty state another band's, and moved the d states' centre up by up to 0.4 eV and the anion's p down by up to 0.6 in the five where those were compared, while another choice of orbitals often changes a share by 10 to 60% of itself."}, "notes": ["Our DFT code projects the states on free atoms' orbitals, made orthogonal by Löwdin's method, and our own script averages over energy, so counts and shares are approximate.", "A shell's centre is the mean energy of the middle 80% of its filled states, over all its element's atoms, and its marks are the means around their 10% and 90% points. Its count includes its share of the bonds, so a formally empty shell has one too.", "What a shell has below the lowest energy that is counted, as in the 2s bands of N, O and F, is left out, so its count can be short.", "Energies are from the valence-band top, and states are counted down to −12 eV, or −17 for Rb 4p. A shell may have gaps between its marks, so its centre is a mean and needn't be a level. Weight in a distant band can pull a mark far out, and the centre too.", "The U lowers the filled states of the shell that it acts on and raises the empty ones, so these figures depend on its size.", "The shares of the highest filled and the lowest empty state are means over any states that are degenerate with them. Those within 0.3 eV can differ, since a flatter band nearby can outweigh that state.", "The rest of the states lies in shells that aren't named, such as most elements' outer s, or in no orbital, as between the atoms. Most metals' empty p shells aren't projected on, so their neighbours' counts and shares take in part of that weight.", "These states are calculated without spin–orbit coupling, which would split Rb 4p.", "The remaining notes are on the crystal's structure and ground state.", "r²SCAN+U can choose the wrong magnetic order, or give one to a crystal that really has none."], "caution": "The crystal's structure or ground state is in some doubt; see the notes after the results.", "values": {"filled_shells": {"Rb 4p": {"electrons_per_atom": 6.0, "centre_eV": -8.12, "lower_mark_eV": -8.3, "upper_mark_eV": -7.5}, "Ag 4d": {"electrons_per_atom": 9.4, "centre_eV": -2.36, "lower_mark_eV": -4.8, "upper_mark_eV": -0.6}, "Ni 3d": {"electrons_per_atom": 8.1, "centre_eV": -2.12, "lower_mark_eV": -4.8, "upper_mark_eV": -0.7}, "F 2p": {"electrons_per_atom": 5.7, "centre_eV": -2.88, "lower_mark_eV": -4.9, "upper_mark_eV": -1.2}}, "shares_within_0.3_eV_of_the_valence_band_top_percent": {"F 2p": 43, "Ag 4d": 39, "Ni 3d": 15, "the rest": 3}, "shares_within_0.3_eV_of_the_conduction_band_bottom_percent": {"Ag 4d": 54, "F 2p": 37, "Ni 3d": 6, "the rest": 3}, "shares_of_the_highest_filled_state_percent": {"F 2p": 46, "Ag 4d": 32, "Ni 3d": 19, "the rest": 3}, "shares_of_the_lowest_empty_state_percent": {"Ag 4d": 60, "F 2p": 32, "Ni 3d": 3, "the rest": 5}}, "structure": {"cell": {"a": 10.329, "b": 5.814, "c": 7.26, "beta": 92.51}, "sites": [["Rb", "2a", 0, 0, 0], ["Rb", "4i", 0.3293, 0, 0.6663], ["Ag", "2c", 0, 0, 0.5], ["Ni", "4i", 0.3367, 0, 0.1552], ["F", "2b", 0, 0.5, 0], ["F", "4e", 0.25, 0.25, 0], ["F", "4i", 0.1894, 0, 0.3143], ["F", "8j", 0.0793, 0.259, 0.6806]], "relaxed_in": "r²SCAN+U (U = 2.4 eV on Ni)", "starting_structure": "a calculated one from the Alexandria database"}, "ground_state": {"method": "r²SCAN+U", "program": "our DFT code", "energy_above_hull_meV_per_atom": 8, "magnetic_order": "antiferromagnetic"}, "notes_on_the_results": {"notes": ["The highest energy at which Rb 4p holds most of the states is −7.81 eV, and the next band begins 1.70 eV above that.", "The remaining notes are on the crystal's structure and ground state.", "The crystal's relaxation began in space group P-3m1 with 15 atoms in the primitive cell, and didn't keep that symmetry.", "The pattern of the opposed spins is in doubt, since the order that was lowest in rougher runs seems to lack a change of structure by which the ground state gained.", "Against the structure on which the magnetic orders were first compared, the lowest one's relaxation strains the crystal by up to 3.1% and shifts atoms by up to 0.13 Å.", "The crystal has moments on Ag, which has no U, and in our tests on such compounds the gap in r²SCAN+U was typically a third of HSE06's."]}, "run_times": {"this_property": ["Our DFT code, r²SCAN+U single point with density of states (30 atoms, 60 k-points, 480-point k-mesh for the density of states, spin-polarised): 7.8 min on 16 vCPUs (Intel Xeon)."]}}